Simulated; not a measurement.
{"formula": "ZrTiAgAu", "space_group": "P4mm", "property": "magnetic ground state among collinear orders", "method": {"name": "r²SCAN", "program": "dft", "known_error": "On metals with no moment on V to Ni or in an f shell in our tests, it told rightly whether a magnet has a net moment or is an antiferromagnet in 4 of 7, gave moments to 7 of 18 that have no magnetic order, and made weak magnets' moments several times too large. Its competing phases and elements may have used any of our builds. Put on one zero, their energies agreed within 0.13 meV per atom in nine of ten, but about one magnetic run in fifty ended in another state."}, "notes": ["The moments are spins alone, and a site's is that within a sphere whose radius is about 0.4 of its atom's shortest bond.", "The values with spin–orbit coupling rest on a further run, with no atom moved and the spins started along c. All the others leave it out."], "caution": "Some of these results are doubtful; see the notes after them.", "structure": {"cell": {"a": 3.438, "c": 6.272}, "sites": [["Zr", "1a", 0, 0, 0], ["Ti", "1b", 0.5, 0.5, 0.2833], ["Ag", "1a", 0, 0, 0.5065], ["Au", "1b", 0.5, 0.5, 0.7555]], "relaxed_in": "r²SCAN", "starting_structure": "a calculated one from the Alexandria database"}, "values": {"magnetic_order": "antiferromagnetic", "kind_of_order_is_decided_in_this_method": true, "net_moment_μB_per_formula_unit": 0.0, "site_moments_μB": {"Ti": [0.86, -0.86]}, "with_spin_orbit": {"sizes_of_spin_moments_μB": {"Ti": 0.87}}, "without_it_on_the_same_k_points": {"sizes_of_spin_moments_μB": {"Ti": 0.87}}, "list_of_orders": [{"order": "the ground state's order (spins opposed in all of the Ti–Ti pairs at 3.43 Å and all at 6.28 Å)", "energy_meV_per_magnetic_atom": -26}, {"order": "spins opposed in all of the Ti–Ti pairs at 3.43 Å and none at 6.28 Å", "energy_meV_per_magnetic_atom": -21}, {"order": "no moments", "energy_meV_per_magnetic_atom": 0}]}, "ground_state": {"method": "r²SCAN", "program": "dft", "energy_above_hull_meV_per_atom": 45}, "notes_on_the_results": {"notes": ["By their coarse meshes of k-points, the list's energies can be several meV off.", "Spins are opposed in all of the Ti–Ti pairs at 3.44 Å and in none at 4.86 Å. The spins form alternating (111) layers, 2.3 Å apart. Only some starts reach its moments, and DFT often gives such a metal moments that the real one lacks, so this one's may not be real.", "This is the lowest state found from nine collinear starts. The list's distances and energies, per Ti, are from rougher runs with fewer k-points, on the structure relaxed from parallel spins. With the two compared states relaxed and with the full k-points, this state lies 27 meV per Ti below the state without moments."]}}